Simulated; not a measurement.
{"series": "A free film of a compound in the phase polar orthorhombic (Pca2₁) with (001) faces, 6 layers of cations thick, at -1.5% biaxial strain, bare", "what_changes": "the compound", "about": "These values are gathered from the members' own records, and the series may have further members that aren't given here. A pair of members is compared in the methods that have both. The methods disagree on it if two put it in opposite orders, each by more than any stated margin, and it's otherwise too close to tell if one is within that margin. Signs are counted likewise. A percentage is null where the mean size is within the margin. Agreement between methods doesn't show that they're right.", "quantities": [{"quantity": "the film's energy over the compound's usual crystal, in meV per cation", "methods_and_checks": ["Single points, in VASP unless another code is named, on r²SCAN+rVV10 structures that the learned potential PET-MAD searched, at 0 K with static nuclei. One-shot HSE06 is HSE06's energy and levels on r²SCAN+rVV10's orbitals, without self-consistency. r²SCAN+rVV10's bare surface energies, as means over Wulff shapes, against 17 measured on oxides, nearly all by calorimetry on powders: 28% off on average (our mark is 25%), and 7 are too large in size; the changes between them are 79% off (mark 50%), and 37 of 49 go the right way. This missed our marks. The measurements disagree too: monoclinic ZrO2 has 3.45 J/m² by its heat of solution (Radha et al., 2009), and 1.93 by that of adsorbing water (Drazin and Castro, 2015). r²SCAN+rVV10's shifts of the outer atoms, against 18 from diffraction on TiO2, Al2O3, MgO and ZnO: 64% off on average (our mark is 40%), and 12 are too large in size; 16 of 18 have the right sign. This missed our marks. A search with twice the effort, from another seed, found a lower form, by over 0.02 J/m², in 0 of 40 bare films that keep their phase. The largest gain was 0.00 J/m², or 0% of their mean surface energy. The records give the forms so found, but a film with no such start may have missed as much."], "members": [{"member": "HfO2", "note": "It has left its phase, as it was cut.", "r²SCAN+rVV10": 564.3, "r²SCAN": 498.6, "PBEsol": 479.3, "LDA": 541.1, "one-shot HSE06": 453.7, "HSE06": 452.2}, {"member": "ZrO2", "note": "It has left its phase, as it was cut.", "r²SCAN+rVV10": 507.8, "r²SCAN": 446.3, "PBEsol": 425.7, "LDA": 487.7, "one-shot HSE06": 409.5, "HSE06": 409.9}, {"member": "Hf0.5Zr0.5O2", "note": "It has left its phase, as it was cut, and its middle fits the monoclinic (P2₁/c) crystal.", "r²SCAN+rVV10": 526.6, "r²SCAN": 463.7, "PBEsol": 442.7, "LDA": 501.8, "one-shot HSE06": 425.2, "HSE06": 424.9}], "agreement": {"margin": 3.0, "all methods": {"on_each_member's_sign": {"agree": 3, "disagree": 0}, "on_each_pair's_order": {"agree": 3, "disagree": 0}}, "r²SCAN against r²SCAN+rVV10": {"on_each_member's_sign": {"agree": 3, "disagree": 0}, "on_each_pair's_order": {"agree": 3, "disagree": 0}, "mean_difference": -63.4, "mean_absolute_difference_as_percent_of_the_mean_size": 11.9, "mean_absolute_difference_in_changes_between_members_as_percent_of_their_mean_size": 7.4}, "PBEsol against r²SCAN+rVV10": {"on_each_member's_sign": {"agree": 3, "disagree": 0}, "on_each_pair's_order": {"agree": 3, "disagree": 0}, "mean_difference": -83.7, "mean_absolute_difference_as_percent_of_the_mean_size": 15.7, "mean_absolute_difference_in_changes_between_members_as_percent_of_their_mean_size": 5.1}, "LDA against r²SCAN+rVV10": {"on_each_member's_sign": {"agree": 3, "disagree": 0}, "on_each_pair's_order": {"agree": 3, "disagree": 0}, "mean_difference": -22.7, "mean_absolute_difference_as_percent_of_the_mean_size": 4.3, "mean_absolute_difference_in_changes_between_members_as_percent_of_their_mean_size": 8.3}, "one-shot HSE06 against r²SCAN+rVV10": {"on_each_member's_sign": {"agree": 3, "disagree": 0}, "on_each_pair's_order": {"agree": 3, "disagree": 0}, "mean_difference": -103.0, "mean_absolute_difference_as_percent_of_the_mean_size": 19.4, "mean_absolute_difference_in_changes_between_members_as_percent_of_their_mean_size": 21.8}, "HSE06 against r²SCAN+rVV10": {"on_each_member's_sign": {"agree": 3, "disagree": 0}, "on_each_pair's_order": {"agree": 3, "disagree": 0}, "mean_difference": -104.0, "mean_absolute_difference_as_percent_of_the_mean_size": 19.5, "mean_absolute_difference_in_changes_between_members_as_percent_of_their_mean_size": 25.1}}}, {"quantity": "the film's gap, in eV", "methods_and_checks": ["Single points, in VASP unless another code is named, on r²SCAN+rVV10 structures that the learned potential PET-MAD searched, at 0 K with static nuclei. One-shot HSE06 is HSE06's energy and levels on r²SCAN+rVV10's orbitals, without self-consistency. The crystals' ionisation energies in HSE06, one-shot or self-consistent, against 9 from photoemission on oxides and GaN: 7% off on average (our mark is 10%), and 3 are too large in size; the changes between them are 71% off (mark 50%), and 24 of 27 go the right way. This missed our marks. A search with twice the effort, from another seed, found a lower form, by over 0.02 J/m², in 0 of 40 bare films that keep their phase. The largest gain was 0.00 J/m², or 0% of their mean surface energy. The records give the forms so found, but a film with no such start may have missed as much. One-shot gaps are wider than self-consistent ones by 10% in TiO2, 32% in CeO2, and within 5% of them in our other compounds that had both."], "members": [{"member": "HfO2", "note": "It has left its phase, as it was cut.", "r²SCAN+rVV10": 4.22, "one-shot HSE06": 5.44, "HSE06": 5.32}, {"member": "ZrO2", "note": "It has left its phase, as it was cut.", "r²SCAN+rVV10": 4.06, "one-shot HSE06": 5.25, "HSE06": 5.14}, {"member": "Hf0.5Zr0.5O2", "note": "It has left its phase, as it was cut, and its middle fits the monoclinic (P2₁/c) crystal.", "r²SCAN+rVV10": 4.22, "one-shot HSE06": 5.42, "HSE06": 5.31}], "agreement": {"margin": 0.05, "all methods": {"on_each_member's_sign": {"agree": 3, "disagree": 0}, "on_each_pair's_order": {"agree": 2, "disagree": 0, "too_close_to_tell": 1}}, "one-shot HSE06 against r²SCAN+rVV10": {"on_each_member's_sign": {"agree": 3, "disagree": 0}, "on_each_pair's_order": {"agree": 2, "disagree": 0, "too_close_to_tell": 1}, "mean_difference": 1.2, "mean_absolute_difference_as_percent_of_the_mean_size": 28.9, "mean_absolute_difference_in_changes_between_members_as_percent_of_their_mean_size": 18.8}, "HSE06 against r²SCAN+rVV10": {"on_each_member's_sign": {"agree": 3, "disagree": 0}, "on_each_pair's_order": {"agree": 2, "disagree": 0, "too_close_to_tell": 1}, "mean_difference": 1.09, "mean_absolute_difference_as_percent_of_the_mean_size": 26.2, "mean_absolute_difference_in_changes_between_members_as_percent_of_their_mean_size": 12.5}}}, {"quantity": "the vacuum's level beside the polarisation's negative face, over that beside its positive one, in eV", "methods_and_checks": ["Single points, in VASP unless another code is named, on r²SCAN+rVV10 structures that the learned potential PET-MAD searched, at 0 K with static nuclei. One-shot HSE06 is HSE06's energy and levels on r²SCAN+rVV10's orbitals, without self-consistency. It hasn't been checked against measurements. A search with twice the effort, from another seed, found a lower form, by over 0.02 J/m², in 0 of 40 bare films that keep their phase. The largest gain was 0.00 J/m², or 0% of their mean surface energy. The records give the forms so found, but a film with no such start may have missed as much."], "members": [{"member": "HfO2", "note": "It has left its phase, as it was cut.", "r²SCAN+rVV10": 0.0, "r²SCAN": 0.0, "PBEsol": 0.0, "LDA": 0.0}, {"member": "ZrO2", "note": "It has left its phase, as it was cut.", "r²SCAN+rVV10": 0.0, "r²SCAN": 0.0, "PBEsol": 0.0, "LDA": 0.0}, {"member": "Hf0.5Zr0.5O2", "note": "It has left its phase, as it was cut, and its middle fits the monoclinic (P2₁/c) crystal.", "r²SCAN+rVV10": 0.0, "r²SCAN": 0.0, "PBEsol": 0.0, "LDA": 0.0}], "agreement": {"margin": 0.05, "all methods": {"on_each_member's_sign": {"agree": 0, "disagree": 0, "too_close_to_tell": 3}, "on_each_pair's_order": {"agree": 0, "disagree": 0, "too_close_to_tell": 3}}, "r²SCAN against r²SCAN+rVV10": {"on_each_member's_sign": {"agree": 0, "disagree": 0, "too_close_to_tell": 3}, "on_each_pair's_order": {"agree": 0, "disagree": 0, "too_close_to_tell": 3}, "mean_difference": 0.0, "mean_absolute_difference_as_percent_of_the_mean_size": null, "mean_absolute_difference_in_changes_between_members_as_percent_of_their_mean_size": null}, "PBEsol against r²SCAN+rVV10": {"on_each_member's_sign": {"agree": 0, "disagree": 0, "too_close_to_tell": 3}, "on_each_pair's_order": {"agree": 0, "disagree": 0, "too_close_to_tell": 3}, "mean_difference": 0.0, "mean_absolute_difference_as_percent_of_the_mean_size": null, "mean_absolute_difference_in_changes_between_members_as_percent_of_their_mean_size": null}, "LDA against r²SCAN+rVV10": {"on_each_member's_sign": {"agree": 0, "disagree": 0, "too_close_to_tell": 3}, "on_each_pair's_order": {"agree": 0, "disagree": 0, "too_close_to_tell": 3}, "mean_difference": 0.0, "mean_absolute_difference_as_percent_of_the_mean_size": null, "mean_absolute_difference_in_changes_between_members_as_percent_of_their_mean_size": null}}}]}